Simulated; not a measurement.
{"formula": "Ba2InF8", "space_group": "C2/m", "property": "band gap", "method": {"name": "HSE06, without phonons or spin–orbit coupling", "program": "dft", "known_error": "We have no test on such magnets, and in our tests on 44 magnetic insulators of 3d metals HSE06 missed the measured gap by 0.7 eV on average."}, "notes": ["The least direct gap is taken within one spin.", "HSE06's band edges were sought on its k-mesh, at points where the ground state's bands lie at or near their edges, and where its own levels pointed to a narrower gap. So a place that symmetry doesn't fix is usually taken from those bands, and is only rough.", "HSE06 with spin–orbit coupling isn't set up here for magnets.", "Spin–orbit coupling, which is left out, may change this gap.", "Coordinates of k are in the reciprocal axes of the conventional cell.", "The remaining notes are on the crystal's structure and ground state.", "r²SCAN can choose the wrong magnetic order, or give one to a crystal that really has none."], "caution": "The crystal's structure or ground state is in some doubt; see the notes after the results.", "values": {"band_gap_eV": 1.89, "gap_type": "indirect", "valence_top_at": "zone-boundary point k = (1, 0, 0)", "conduction_bottom_at": "zone-boundary point k = (1, 0, −0.5)", "least_direct_gap_eV": 1.93, "least_direct_gap_at": "near k = (0.44, 0, −0.47)", "band_gap_with_spin_orbit_eV": null, "sizes_of_the_largest_moments_within_atomic_spheres_μB": {"F": 0.48}}, "structure": {"cell": {"a": 14.996, "b": 4.425, "c": 5.378, "beta": 110.53}, "sites": [["Ba", "4i", 0.3234, 0, 0.3125], ["In", "2a", 0, 0, 0], ["F", "4i", 0.0862, 0, 0.3895], ["F", "4i", 0.1253, 0, 0.9263], ["F", "4i", 0.2803, 0, 0.7496], ["F", "4i", 0.4959, 0, 0.1762]], "relaxed_in": "r²SCAN", "starting_structure": "a calculated one from the Alexandria database"}, "ground_state": {"method": "r²SCAN", "program": "dft", "energy_above_hull_meV_per_atom": 98, "band_gap_eV": 0.26, "magnetic_order": "ferromagnetic", "kind_of_order_is_decided_in_this_method": false}, "notes_on_the_results": {"notes": ["Both edges belong to the minority spin.", "The remaining notes are on the crystal's structure and ground state.", "The magnetic order is undecided, since the lowest states are too close to rank with confidence.", "The gap depends on the order: in r²SCAN and on the same k-points, another state, with opposed spins and no net moment, has a gap that is 0.13 eV wider."]}, "run_times": {"this_property": ["HSE06 single point with band energies, 2 runs (11 atoms, 48 k-points, spin-polarised): 28 s (bands at 8 k-points) and 36 s (bands at 10 k-points) on 16 vCPUs (AMD EPYC)."]}}